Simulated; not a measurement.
{"formula": "Ba2MgAg", "space_group": "R3m", "property": "one free layer's structure and bands, and the energy to peel it off the crystal", "method": {"name": "r²SCAN+rVV10", "program": "dft", "known_error": "In our tests its exfoliation energies lay within the wide scatter of measurements for three crystals and 35% under the one measurement for a fourth, and of gapless layers only graphene has been compared, whose work function it put 0.3 eV too low."}, "notes": ["The layer's values leave out spin–orbit coupling.", "The layer was relaxed with about 14 Å of vacuum between its images, keeping its symmetry, and wasn't tested for distortions or unstable vibrations. Its cell is converged to about 0.3% by its stress, with any steps made between relaxations in fixed cells.", "The space group and the ground state are the bulk crystal's, as are the sizes of the errors in the later notes, though their warnings about the method hold for the layer too.", "The remaining notes are on the crystal's structure and ground state.", "r²SCAN+rVV10 can give a metal moments that are too large, or that the real one lacks, and can choose the wrong order."], "caution": "Some of these results are doubtful; see the notes after them.", "structure": {"free_layer": {"layer_group_in_its_standard_setting": "p-6m2", "cell": {"a": 4.865, "b": 4.865, "gamma": 120.0}, "columns": ["element", "x", "y", "height_Å"], "atoms": [["Ba", 0.0, 0.0, -2.234], ["Ba", 0.0, 0.0, 2.234], ["Mg", 0.3333, 0.6667, 0.0], ["Ag", 0.6667, 0.3333, 0.0]], "relaxed_in": "r²SCAN+rVV10"}, "bulk_crystal": {"cell": {"a": 4.865, "c": 25.299}, "sites": [["Ba", "3a", 0, 0, 0], ["Ba", "3a", 0, 0, 0.1812], ["Mg", "3a", 0, 0, 0.4235], ["Ag", "3a", 0, 0, 0.7575]], "relaxed_in": "r²SCAN+rVV10", "starting_structure": "a calculated one from the Alexandria database"}}, "values": {"exfoliation_energy_meV_per_Å2": 31.4, "exfoliation_energy_meV_per_atom": 161, "layer_band_gap_eV": 0.0, "layer_states_at_fermi_level_per_eV_per_atom": 0.85, "layer_work_function_eV": 2.57, "layer_magnetic_order": null, "layer_thickness_between_outermost_nuclei_Å": 4.47, "layer_strain_when_freed_percent": 0.0, "layer_spacing_in_the_crystal_Å": 8.43, "shortest_contact_between_layers_Å": 4.76}, "ground_state": {"method": "r²SCAN+rVV10", "program": "dft", "energy_above_hull_meV_per_atom": 62, "magnetic_order": "ferromagnetic", "kind_of_order_is_decided_in_this_method": false}, "notes_on_the_results": {"notes": ["Those differ slightly, which adds to the error of any difference between the runs, and can by itself fail a check.", "The crystal's moments died in the free layer, and its values are without them. But its runs passed through a lower state on the way, so it may well be magnetic, and no order is given.", "The shortest contact between the crystal's layers is Ba–Ba, which may be partly a chemical bond, unlike those in the van der Waals crystals of our tests.", "The remaining notes are on the crystal's structure and ground state.", "Another structure of this formula, one built by analogy with a form of Ba₂MgIn, in space group Cmcm, lies 24 meV per atom below the crystal.", "The magnetic order is undecided, since a rougher run with opposed spins, which are slight within the atomic spheres, ended near or below parallel spins and wasn't followed up."]}, "run_times": {"this_property": ["r²SCAN+rVV10 single point, 2 runs (4 atoms, 1,152 k-points, spin-polarised): 50 to 76 s each on 16 vCPUs (AMD EPYC).", "r²SCAN+rVV10 single point, 5 runs (4 atoms, 144 k-points, cell with vacuum): from 39 s to 6.4 min (spin-polarised) on 4 vCPUs (Intel Xeon), summing to 20 min.", "r²SCAN+rVV10 relaxation in a fixed cell, 2 runs (4 atoms, 144 k-points, cell with vacuum): 18 s (3 steps) and 21 s (4 steps) on 16 vCPUs.", "r²SCAN+rVV10 single point with band energies (4 atoms, 144 k-points, bands at 78 k-points, cell with vacuum): 80 s on 4 vCPUs (Intel Xeon).", "Together these used 2.1 vCPU-hours."]}}